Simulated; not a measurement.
{"formula": "CaCu3Ni4O12", "space_group": "Im-3", "property": "magnetic moments under pressure", "method": {"name": "r²SCAN+U (U = 2.4 eV on Ni), from cells of slightly less and more volume with the shape and atoms relaxed, at 0 K", "program": "dft", "known_error": "In our tests of r²SCAN on three strongly magnetic metals, the net moment's fall with pressure was within 12% of the measured one in two of them, but three times too small in YFe₂, and in 29 crystals whose d ln m/d ln V was 1 or more, another meta-GGA found no magnetic order in half, and typically differed by a factor of two in the rest."}, "notes": ["The remaining notes are on the crystal's structure and ground state.", "r²SCAN binds monovalent Cu in oxides too weakly against divalent Cu and the metal, by about 0.1 eV for each Cu atom in our test against measurement. So it makes Cu₂O unstable against CuO and Cu, though the real one is stable.", "r²SCAN+U can choose the wrong magnetic order, or give one to a crystal that really has none."], "caution": "The crystal's structure or ground state is in some doubt; see the notes after the results.", "structure": {"cell": {"a": 7.163}, "sites": [["Ca", "2a", 0, 0, 0], ["Cu", "6b", 0, 0.5, 0.5], ["Ni", "8c", 0.25, 0.25, 0.25], ["O", "24g", 0, 0.1738, 0.311]], "relaxed_in": "r²SCAN+U (U = 2.4 eV on Ni)", "starting_structure": "a calculated one from the Materials Project"}, "values": {"log_moment_slope_with_log_volume": 2.49, "hydrostatic_bulk_modulus_GPa": 192}, "ground_state": {"method": "r²SCAN+U", "program": "dft", "energy_above_hull_meV_per_atom": 42, "magnetic_order": "ferromagnetic"}, "notes_on_the_results": {"notes": ["With 2% less and more volume (steps of 0.02 in ln V), and the shape and atoms relaxed, in the same magnetic order, the pressure changes by +4.05 and −3.62 GPa, which is a bulk modulus of 192 GPa.", "The integral of the spin density's size, which is 0.30 μB per atom, changes by −4.81% when squeezed and by +5.16% when stretched, so d ln m/d ln V is 2.49. The net moment doesn't change.", "The remaining notes are on the crystal's structure and ground state.", "The crystal comes out as a metal with its U, which suits insulators: a U favours moments, and an order of charges or orbitals that would open a gap can be missed."]}, "run_times": {"this_property": ["r²SCAN+U relaxation in a fixed cell, 3 runs (20 atoms, 8×8×8 k-mesh, spin-polarised): from 22 s (3 steps) to 29 s (4 steps) on 16 vCPUs (AMD EPYC), summing to 78 s."]}}